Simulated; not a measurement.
{"formula": "KAgO", "space_group": "I4/mmm", "property": "large polarons", "method": {"name": "r²SCAN, by Fröhlich's model and Feynman's solution of it, from the band masses, the Born charges and the vibrations at Γ", "program": "dft", "known_error": "In our tests on six simple semiconductors and halides, the electrons' coupling lay within 20% of the value that follows from measurements in five (listed by Devreese, arXiv:cond-mat/0004497) and was half of it in CuCl (whose measured phonon we took from memory), and holes, edges of d or f bands and compounds of Pb, Bi or Po weren't tested."}, "notes": ["Masses are in electron masses, at the polar phonons' energy from each band edge, and α is the Fröhlich coupling. The model leaves out short-range forces, which can trap a carrier whatever its α.", "Here k is in the reciprocal vectors of the cell that is given.", "The remaining notes are on the crystal's structure and ground state.", "r²SCAN puts Cu's and Ag's filled d levels too high, so such a compound's gap is typically 0.8 to 1.5 eV too narrow, and can close."], "caution": "Some of these results are doubtful; see the notes after them.", "structure": {"cell": {"a": 9.837, "c": 5.447}, "sites": [["K", "8i", 0.3213, 0, 0], ["Ag", "8h", 0.3513, 0.3513, 0], ["O", "8j", 0.2049, 0.5, 0]], "relaxed_in": "r²SCAN", "starting_structure": "a measured one from the Crystallography Open Database"}, "values": {"electron_frohlich_coupling": 1.97, "electron_polaron_binding_meV": 64, "electron_polaron_mass_m_e": 0.99, "hole_frohlich_coupling": 4.5, "hole_polaron_binding_meV": 155, "hole_polaron_mass_m_e": null, "mean_longitudinal_polar_phonon_meV": 32}, "ground_state": {"method": "r²SCAN", "program": "dft", "energy_above_hull_meV_per_atom": 0, "magnetic_order": "none"}, "notes_on_the_results": {"notes": ["ε∞ is 3.65 and ε₀ is 5.87, and 1/ε∞ − 1/ε₀, as a mean over directions, is 0.104. The longitudinal polar modes that screen most lie between 16 and 68 meV. One mean stands for them only roughly.", "Electrons, at Γ: the conductivity mass is 0.63, and α uses ⟨√m⟩² = 0.74. Summed over the polar modes, α is 1.97, and with a mean phonon of 32 meV the length √(ħ/2mω) is 12.8 Å. The polaron is bound by 63.7 meV, and its mass is 0.99. With the band's anisotropy, the coupling is taken to add to the polaron's mass as α = 2.28 would in a round band. By direction and band, the masses run from about 0.45 to 3.2 or more, so one mass stands for them only roughly.", "Holes, at the zone-boundary point k = (1, 0, 0): the conductivity mass is 3.4, and α uses ⟨√m⟩² = 4.2. Summed over the polar modes, α is 4.50, and with a mean phonon of 32 meV the length √(ħ/2mω) is 5.3 Å. The polaron is bound by 155 meV, and its mass is 19. With the band's anisotropy, the coupling is taken to add to the polaron's mass as α = 5.73 would in a round band. By direction and band, the masses run from about 1.6 to 10 or more, so one mass stands for them only roughly. The polaron's mass counts as no value, since at so strong a coupling it rises steeply with any error in α, and the carrier may trap itself."]}, "run_times": {"this_property": ["r²SCAN DFPT Γ-point phonons, permittivity and Born charges with their ground state (12 atoms, 81 k-points, further k-points of its own for the field's response): 36 s on 16 vCPUs (AMD EPYC).", "r²SCAN single point with band energies, 2 runs (12 atoms, 45 k-points, bands at 49 k-points): 18 to 19 s each on 4 vCPUs (AMD EPYC).", "Together these used 12 vCPU-minutes."]}}